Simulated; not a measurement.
{"formula": "Ca5(AsO4)3F", "space_group": "P-1", "property": "relaxed structure and formation energy", "method": {"name": "r²SCAN", "program": "dft", "known_error": "On oxides and halides in our tests, it missed measured formation enthalpies by 0.07 eV per atom and volumes by 1% on average. Its competing phases and elements may have used any of our builds. Put on one zero, their energies agreed within 0.13 meV per atom in nine of ten, but about one magnetic run in fifty ended in another state."}, "notes": ["The hull is built from a list of measured and predicted phases of these elements, in the same method. Most of those were relaxed by a learned potential and then loosely by DFT, which in a few left the potential's cell as it was.", "A label such as Ca1 counts that element's sites, in the structure's order.", "The formation energy is relative to fcc Ca, black As (not its usual form), O₂ molecules and F₂ molecules.", "Our list of phases has no other structure of this formula, so none was compared.", "The gap in r²SCAN is typically 20 to 30% too narrow, by our tests."], "structure": {"cell": {"a": 6.98, "b": 9.558, "c": 9.653, "alpha": 60.55, "beta": 88.09, "gamma": 89}, "sites": [["Ca", "2i", 0.0022, 0.311, 0.3455], ["Ca", "2i", 0.2328, 0.749, 0.2477], ["Ca", "2i", 0.2442, 0.0077, 0.7556], ["Ca", "2i", 0.2665, 0.228, 1.006], ["Ca", "2i", 0.4958, 0.3563, 0.3006], ["As", "2i", 0.2258, 0.6283, 0.9735], ["As", "2i", 0.2631, 0.3891, 0.6303], ["As", "2i", 0.2632, 0.9737, 0.3959], ["O", "2i", 0.0509, 0.7679, 0.8981], ["O", "2i", 0.0515, 0.903, 0.3746], ["O", "2i", 0.0981, 0.2774, 0.7727], ["O", "2i", 0.2188, 0.5186, 0.879], ["O", "2i", 0.2161, 0.5191, 0.1737], ["O", "2i", 0.2116, 0.5877, 0.5324], ["O", "2i", 0.2575, 0.1745, 0.3125], ["O", "2i", 0.2789, 0.3125, 0.5065], ["O", "2i", 0.2956, 0.8757, 0.595], ["O", "2i", 0.4271, 0.9248, 0.2954], ["O", "2i", 0.4364, 0.7278, 0.9141], ["O", "2i", 0.4625, 0.3695, 0.7343], ["F", "2i", 0.2556, 0.9821, 0.0063]], "relaxed_in": "r²SCAN", "before_relaxation": {"source": "a measured one from the Crystallography Open Database", "space_group": "P-1", "cell": {"a": 6.982, "b": 9.633, "c": 9.684, "alpha": 60.22, "beta": 88.87, "gamma": 89.49}, "sites": [["Ca", "2i", 0.001, 0.319, 0.338], ["Ca", "2i", 0.238, 0.749, 0.246], ["Ca", "2i", 0.251, 0.01, 0.756], ["Ca", "2i", 0.255, 0.233, 0.997], ["Ca", "2i", 0.497, 0.347, 0.308], ["As", "2i", 0.239, 0.626, 0.976], ["As", "2i", 0.257, 0.394, 0.631], ["As", "2i", 0.261, 0.976, 0.396], ["O", "2i", 0.052, 0.766, 0.903], ["O", "2i", 0.055, 0.907, 0.367], ["O", "2i", 0.084, 0.301, 0.767], ["O", "2i", 0.223, 0.525, 0.871], ["O", "2i", 0.225, 0.52, 0.169], ["O", "2i", 0.226, 0.593, 0.529], ["O", "2i", 0.257, 0.173, 0.317], ["O", "2i", 0.274, 0.319, 0.508], ["O", "2i", 0.28, 0.876, 0.594], ["O", "2i", 0.428, 0.921, 0.305], ["O", "2i", 0.437, 0.737, 0.912], ["O", "2i", 0.46, 0.361, 0.734], ["F", "2i", 0.255, 0.993, 0]]}}, "values": {"formation_energy_eV_per_atom": -2.649, "energy_above_hull_meV_per_atom": 0, "cohesive_energy_eV_per_atom": 5.22, "band_gap_eV": 5.06, "gap_is_direct": false, "least_direct_gap_eV": 5.08, "density_g_per_cm3": 3.77, "volume_Å3_per_atom": 13.34, "magnetic_order": "none", "dimensions_of_bonding": 3, "is_polar": false, "nearest_neighbours_Å": {"As–O": 1.68, "Ca–F": 2.3, "Ca–O": 2.3}, "neighbours": {"Ca1 and Ca5": "8 O at 2.30 to 2.86 Å", "Ca2 and Ca4": "1 F at 2.30 to 2.35 Å and 6 O at 2.35 to 2.74 Å [more O from 3.10 Å]", "Ca3": "1 F at 2.31 Å and 7 O at 2.36 to 2.83 Å", "As1, As2 and As3": "4 O at 1.68 to 1.70 Å [AsO₄ tetrahedron, angles 104 to 116°]", "O1, O3, O6 and O7": "1 As at 1.68 to 1.69 Å and 3 Ca (2 at 2.30 to 2.42 and 1 at 2.74 to 2.86 Å)", "O2, O4, O5, O8, O9, O11 and O12": "1 As at 1.68 to 1.70 Å and 3 Ca at 2.33 to 2.72 Å", "O10": "1 As at 1.68 Å and 2 Ca at 2.36 and 2.40 Å", "F": "3 Ca (1 at 2.30, 1 at 2.31 and 1 at 2.35 Å)"}, "shortest_distances_of_other_pairs_Å": {"Ca–As": 3.12, "Ca–Ca": 3.47}, "lowest_mixture_of_other_formulas": [{"formula": "Ca3(AsO4)2", "space_group": "R3", "share_of_atoms": 0.929, "formation_energy_eV_per_atom": -2.496, "structure_is_from": "the Materials Project"}, {"formula": "CaF2", "space_group": "Fm-3m", "share_of_atoms": 0.071, "formation_energy_eV_per_atom": -4.245, "structure_is_from": "the Materials Project"}], "energy_above_that_mixture_meV_per_atom": -28}, "measured": ["Measured at an unlisted temperature: a = 6.982 Å, b = 9.633 Å, c = 9.684 Å, α = 60.22°, β = 88.87° and γ = 89.49° (Baikie et al., Acta Crystallographica B, 2007; COD 2102795). The relaxed volume is 0.8% smaller. In the measured cell, the relaxed fractional coordinates put every atom within 0.23 Å of its measured place.", "Measured on Ca5(AsO4)3F (svabite, P63/m): density 3.708 g/cm³ (calculated from X-ray cell).", "Measured on Ca5(AsO4)3F (svabite, P63/m): density 3.52 g/cm³ (natural mineral, specific gravity).", "Measured: volume 13.46 Å³/atom (diffraction)."], "notes_on_the_results": {"notes": ["DFT reaches this structure both by itself and after a learned potential has taken the relaxation's first steps. No distortion of lower symmetry was looked for, except any that an order of spins or orbitals brings, so the crystal may be unstable against one.", "Through its 6 to 8 O and 0 to 1 F, each Ca shares faces with 0 to 2 Ca, edges with 3 to 5 Ca and 1 to 2 As, and corners with 2 to 7 Ca and 3 to 4 As. Through their 4 O, As1 and As2 each share edges with 3 Ca, and corners with 6 Ca. Through its 4 O, As3 shares edges with 2 Ca, and corners with 7 Ca.", "The relaxed crystal is itself among the listed phases, one from the Materials Project, and the Materials Project or the COD lists a sample in its space group.", "No moments survive from a start with parallel spins.", "The band gap is indirect, from the zone-boundary point k = (0.5, 0.5, 0.5) to Γ. The least direct gap lies at Γ. Here k is in the reciprocal axes of the conventional cell."]}, "run_times": {"relaxation_and_ground_state": ["The learned potential PET-MAD, first guess at the structure, which DFT may not use (42 atoms): 18 s on 4 vCPUs (Intel Xeon).", "r²SCAN single point, 3 runs (42 atoms): from 19 s (24 k-points, spin-polarised) to 29 s (80 k-points) on 16 vCPUs (AMD EPYC), summing to 69 s.", "r²SCAN relaxation, 2 runs (42 atoms, 5 steps): 14 s (12 k-points) and 22 s (24 k-points) on 16 vCPUs (AMD EPYC).", "r²SCAN single point with band energies, 2 runs (42 atoms, 24 k-points): 21 s (bands at 29 k-points) and 44 s (bands at 107 k-points) on 16 vCPUs (AMD EPYC).", "Together these used 47 vCPU-minutes."]}}